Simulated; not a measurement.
{"formula": "ScCoRhIn", "space_group": "F-43m", "property": "orbital make-up of the electronic states", "method": {"name": "r²SCAN, with Löwdin's projections of the states", "program": "our DFT code", "known_error": "In our tests on 61 crystals, our DFT code and VASP agreed within 0.05 eV on a centre and 1 point on a share nine times in ten, but another choice of orbitals often changes a share by 10 to 60% of itself, and typically moves a centre by 0.1 eV, or by 0.3 for an early metal's d and 0.7 for a metal's p."}, "notes": ["Our DFT code projects the states on free atoms' orbitals, made orthogonal by Löwdin's method, and our own script averages over energy, so counts and shares are approximate.", "A shell's centre is the mean energy of the middle 80% of its filled states, over all its element's atoms, and its marks are the means around their 10% and 90% points. Its count includes its share of the bonds, so a formally empty shell has one too.", "Energies are from the Fermi level, and states are counted down to −12 eV, or −17 for Sc 3d, In 5s and In 5p. A shell may have gaps between its marks, so its centre is a mean and needn't be a level. Weight in a distant band can pull a mark far out, and the centre too.", "Densities of states are of both spins, and are converged to about 5%, except beside narrow peaks and in dips. Those at the Fermi level are averaged over about 0.1 eV, so beside a steep edge they take in its tail.", "The rest of the states lies in shells that aren't named, such as most elements' outer s, or in no orbital, as between the atoms. Most metals' empty p shells aren't projected on, so their neighbours' counts and shares take in part of that weight.", "The d shell of Sc is wide enough to take in part of the neighbours' states, so its weight in the filled states and at the Fermi level can be too high.", "These states are calculated without spin–orbit coupling, which would split In 5p.", "The remaining notes are on the crystal's structure and ground state.", "r²SCAN puts the magnetic metals Cr, Fe and Co too low in energy beside many of their compounds, so one that has been made can seem unstable, most of all where that element is among its competing phases.", "r²SCAN can give a metal moments that are too large, or that the real one lacks, and can choose the wrong order."], "caution": "The crystal's structure or ground state is in some doubt; see the notes after the results.", "structure": {"cell": {"a": 6.341}, "sites": [["Sc", "4a", 0, 0, 0], ["Co", "4c", 0.25, 0.25, 0.25], ["Rh", "4d", 0.75, 0.75, 0.75], ["In", "4b", 0.5, 0.5, 0.5]], "relaxed_in": "r²SCAN", "starting_structure": "a calculated one from the Open Quantum Materials Database"}, "values": {"filled_shells": {"Sc 3d": {"electrons_per_atom": 1.8, "centre_eV": -2.06, "lower_mark_eV": -4.9, "upper_mark_eV": -0.4}, "Co 3d": {"electrons_per_atom": 7.9, "centre_eV": -1.61, "lower_mark_eV": -3.0, "upper_mark_eV": -0.6}, "Rh 4d": {"electrons_per_atom": 8.4, "centre_eV": -2.32, "lower_mark_eV": -3.7, "upper_mark_eV": -1.1}, "In 5s": {"electrons_per_atom": 1.2, "centre_eV": -6.34, "lower_mark_eV": -7.7, "upper_mark_eV": -2.3}, "In 5p": {"electrons_per_atom": 2.5, "centre_eV": -2.86, "lower_mark_eV": -4.9, "upper_mark_eV": -0.5}}, "states_at_the_fermi_level_per_eV_per_atom": 0.33, "mean_states_per_eV_per_atom_in_ranges_from_the_fermi_level": {"−1.5 to 0 eV": 1.15, "−0.3 to 0 eV": 0.64, "0 to 0.3 eV": 0.26, "0 to 1.5 eV": 0.39}, "shares_at_the_fermi_level_percent": {"Sc 3d": 25, "Co 3d": 23, "In 5p": 22, "Rh 4d": 18, "In 5s": 2, "the rest": 10}, "states_at_the_fermi_level_per_eV_per_atom_of_its_element": {"Sc 3d": 0.33, "Co 3d": 0.31, "Rh 4d": 0.24, "In 5s": 0.024, "In 5p": 0.29}}, "ground_state": {"method": "r²SCAN", "program": "our DFT code", "energy_above_hull_meV_per_atom": 69, "magnetic_order": "antiferromagnetic"}, "notes_on_the_results": {"notes": ["Within 1.5 eV of the Fermi level the density of states, per eV and atom and averaged over about 0.1 eV, is highest (2.13) at −0.85 eV. It stays above half of that from −1.18 to −0.68 eV. Within 1.5 eV of the Fermi level it is lowest (0.25) at +0.20 eV.", "The remaining notes are on the crystal's structure and ground state.", "In its magnetic order, a distortion strains the crystal by up to 1.0%, which is averaged out in the structure that is given."]}, "run_times": {"this_property": ["Our DFT code, r²SCAN single point with density of states (16 atoms, 6×6×6 k-mesh, 12×12×12 k-mesh for the density of states, spin-polarised): 85 s on 16 vCPUs (AMD EPYC)."]}}